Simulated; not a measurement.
{"formula": "RuAsP", "space_group": "P2/m", "property": "lattice thermal conductivity", "of": {"temperature_K": 600}, "method": {"name": "the phonons' Boltzmann equation with three-phonon, four-phonon and isotope scattering, and wave-like tunnelling between branches, on forces from r²SCAN", "program": "The DFT code, phono3py 4.13 and FourPhonon 1.3, with our own scripts for the force constants", "known_error": "In our test of r²SCAN near 300 K on 44 crystals that are bonded in three dimensions, it lay typically 13% above single crystals' measured values and 50% above polycrystals', and one in ten was off by a factor of 2."}, "notes": ["As and P are ordered here on sites with like surroundings, over which a real sample may mix them at random. The conductivity is the ordered model's. Scattering by disorder is left out, so the disordered alloy's may be several times lower, above all where it mixes unlike masses.", "The conductivity is a mean over directions, for the perfect lattice as it is at 0 K, whether or not that survives to this temperature.", "The force constants were fitted to the forces in 244 randomly displaced supercells, with Born charges found by perturbation theory with r²SCAN.", "The strongest bonds set the cubic forces' share, which says little of a loosely held atom.", "The carriers' medians are weighted by the heat that each mode carries, and that of the free path needn't be the product of the other two. These medians follow whichever modes still carry the heat, so more scattering can raise them.", "Branches are counted from the lowest at each wavevector.", "The phonons' mesh has 2,079 wavevectors, and a listed mode's share of the heat is that of all its equivalent wavevectors together. The modes nearest Γ also stand for the longer waves that the mesh misses, so their shares, and those of the lowest frequencies, depend on the mesh.", "Tunnelling between branches is in the conductivity, and is left out of the shares of the heat and of the medians.", "The grains' walls are taken to scatter every phonon. The values by axis within one grain include tunnelling.", "An element's sites are numbered in the order in which the structure lists them.", "Wavevectors q are in the reciprocal axes of the conventional cell."], "caution": "The crystal's structure or ground state is in some doubt; see the notes after the results.", "structure": {"cell": {"a": 5.278, "b": 2.952, "c": 6.059, "beta": 91.67}, "sites": [["Ru", "1a", 0, 0, 0], ["Ru", "1h", 0.5, 0.5, 0.5], ["As", "2m", 0.1709, 0, 0.6347], ["P", "2n", 0.3358, 0.5, 0.1261]], "relaxed_in": "r²SCAN", "starting_structure": "a calculated one from the Materials Project"}, "values": {"conductivity_W_per_m_K": 13, "conductivity_by_axis_W_per_m_K": {"a": 13, "b": 14, "c": 13}, "principal_conductivities_W_per_m_K": [9.6, 14, 17], "isotopically_pure_conductivity_W_per_m_K": 14, "conductivity_in_100_nm_grains_W_per_m_K": 9.3, "conductivity_by_axis_within_one_100_nm_grain_W_per_m_K": {"a": 8.8, "b": 9.9, "c": 9.2}, "frequency_below_which_heat_is_carried_in_100_nm_grains_cm-1": {"50%": 134, "90%": 249}, "percent_of_heat_by_the_lowest_three_branches_in_100_nm_grains": 60, "lattice_thermal_diffusivity_mm2_per_s": 5.3, "isochoric_heat_capacity_MJ_per_m3_K": 2.55, "heat_carriers": {"median_free_path_nm": 29, "median_speed_km_per_s": 3.4, "median_lifetime_ps": 8.0, "percent_of_heat_capacity_that_carries_half_the_heat": 2.3}, "frequency_below_which_heat_is_carried_cm-1": {"50%": 106, "90%": 234}, "percent_of_heat_by_frequency_cm-1": {"0 to 50": 18, "50 to 100": 29, "100 to 150": 21, "150 to 200": 12, "200 to 250": 13, "250 to 300": 4, "over 300": 3}, "percent_of_heat_by_branch": {"1": 26, "2": 21, "3": 23, "4": 4, "5": 4, "6": 5, "7 to 18": 17}, "modes_that_carry_the_most_heat": [{"branch": 3, "at": "q = (1/11, 0, 0)", "equivalent_wavevectors": 2, "frequency_cm-1": 40, "speed_km_per_s": 6.9, "lifetime_ps": 63, "percent_of_heat": 1.8}, {"branch": 3, "at": "q = (0, 1/21, 0)", "equivalent_wavevectors": 2, "frequency_cm-1": 33, "speed_km_per_s": 6.1, "lifetime_ps": 74, "percent_of_heat": 1.5}, {"branch": 1, "at": "q = (0, 0, 1/9)", "equivalent_wavevectors": 2, "frequency_cm-1": 21, "speed_km_per_s": 3.5, "lifetime_ps": 190, "percent_of_heat": 1.5}, {"branch": 1, "at": "q = (0, 1/21, 0)", "equivalent_wavevectors": 2, "frequency_cm-1": 19, "speed_km_per_s": 3.5, "lifetime_ps": 220, "percent_of_heat": 1.5}, {"branch": 1, "at": "q = (1/11, 1/21, 0)", "equivalent_wavevectors": 4, "frequency_cm-1": 30, "speed_km_per_s": 3.8, "lifetime_ps": 88, "percent_of_heat": 1.2}, {"branch": 3, "at": "q = (0, 1/21, 1/9)", "equivalent_wavevectors": 4, "frequency_cm-1": 53, "speed_km_per_s": 6.7, "lifetime_ps": 25, "percent_of_heat": 1.2}, {"branch": 3, "at": "q = (1/11, 1/21, 0)", "equivalent_wavevectors": 4, "frequency_cm-1": 56, "speed_km_per_s": 6.9, "lifetime_ps": 19, "percent_of_heat": 0.9}, {"branch": 3, "at": "q = (0, 0, 1/9)", "equivalent_wavevectors": 2, "frequency_cm-1": 47, "speed_km_per_s": 7.4, "lifetime_ps": 24, "percent_of_heat": 0.9}], "heat_capacity_weighted_anharmonic_linewidth_percent_of_frequency": 1.0, "cubic_forces_at_classical_thermal_displacements_percent_of_harmonic": 16, "four_phonon_percent_of_heat_carrying_phonons_scattering": 6, "tunnelling_percent_of_conductivity": 1}, "ground_state": {"method": "r²SCAN", "program": "dft", "energy_above_hull_meV_per_atom": 40, "magnetic_order": "none"}, "notes_on_the_results": {"notes": ["The direction of the lowest principal value lies 44° from the normal to b and c.", "The conductivity would be 7% higher without four-phonon scattering, and 2% lower in the relaxation-time approximation.", "Our own correction for the longest sound waves, which phono3py's mesh samples poorly, gives 8% of the conductivity.", "By the fitted force constants, the lowest optical mode at Γ is 160 cm⁻¹, moving the atoms mostly along b, with 100% of its kinetic energy on As; and the lowest mode of the waves that double the cell, at q = (0, 0, 1/2), is 87 cm⁻¹, moving the atoms mostly along b, with 66% of its kinetic energy on As and 32% on Ru (32% on Ru2). A mode can be low because its atoms are heavy, so these shares needn't show which atom is held most loosely.", "A separate calculation of its harmonic spectrum, by frozen waves, found no imaginary mode at its own wavevectors.", "The remaining notes are on the crystal's structure and ground state.", "Another structure of this formula, one from OQMD in space group Pmn2_1, lies 34 meV per atom below the crystal.", "In r²SCAN, a gap as narrow as this crystal's is often half the real one, or less."]}, "run_times": {"this_property": ["Drawing of randomly displaced supercells: 4 s on 4 vCPUs (AMD EPYC).", "r²SCAN single point, 218 runs: from 5 s (18 atoms, 4×4×4 k-mesh) to 67 s (30 atoms, 100 k-points) on 16 vCPUs, summing to 53 min.", "r²SCAN single point, 30 runs (18 atoms, 60 k-points): 28 to 62 s each on 4 vCPUs (Intel Xeon), summing to 20 min.", "r²SCAN DFPT permittivity and Born charges with their ground state (6 atoms, 240 k-points, further k-points of its own for the field's response): 62 s on 4 vCPUs (Intel Xeon 6975P-C).", "phono3py and FourPhonon, phonon Boltzmann transport with three-phonon scattering and randomly sampled four-phonon processes, after a fit of force constants to given forces (6 atoms, 2,079 three-phonon q-points): 6.6 min on 16 vCPUs (AMD EPYC).", "Together these used 17 vCPU-hours."]}}